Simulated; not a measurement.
{"formula": "CoPdGa2", "space_group": "P4/mmm", "property": "orbital make-up of the electronic states", "method": {"name": "r²SCAN, with Löwdin's projections of the states", "program": "our DFT code", "known_error": "In our tests on 61 crystals, our DFT code and VASP agreed within 0.05 eV on a centre and 1 point on a share nine times in ten, but another choice of orbitals often changes a share by 10 to 60% of itself, and typically moves a centre by 0.1 eV, or by 0.3 for an early metal's d and 0.7 for a metal's p."}, "notes": ["Our DFT code projects the states on free atoms' orbitals, made orthogonal by Löwdin's method, and our own script averages over energy, so counts and shares are approximate.", "A shell's centre is the mean energy of the middle 80% of its filled states, over all its element's atoms, and its marks are the means around their 10% and 90% points. Its count includes its share of the bonds, so a formally empty shell has one too.", "Energies are from the Fermi level, and states are counted down to −12 eV, or −17 for Ga 4s and Ga 4p. A shell may have gaps between its marks, so its centre is a mean and needn't be a level. Weight in a distant band can pull a mark far out, and the centre too.", "Densities of states are of both spins, and are converged to about 5%, except beside narrow peaks and in dips. Those at the Fermi level are averaged over about 0.1 eV, so beside a steep edge they take in its tail.", "The rest of the states lies in shells that aren't named, such as most elements' outer s, or in no orbital, as between the atoms. Most metals' empty p shells aren't projected on, so their neighbours' counts and shares take in part of that weight.", "The remaining notes are on the crystal's structure and ground state.", "r²SCAN puts the magnetic metals Cr, Fe and Co too low in energy beside many of their compounds, so one that has been made can seem unstable, most of all where that element is among its competing phases.", "r²SCAN can give a metal moments that are too large, or that the real one lacks, and can choose the wrong order."], "values": {"filled_shells": {"Co 3d": {"electrons_per_atom": 8.0, "centre_eV": -2.03, "lower_mark_eV": -4.0, "upper_mark_eV": -0.8}, "Pd 4d": {"electrons_per_atom": 9.3, "centre_eV": -3.85, "lower_mark_eV": -5.9, "upper_mark_eV": -2.0}, "Ga 4s": {"electrons_per_atom": 1.0, "centre_eV": -7.9, "lower_mark_eV": -10.6, "upper_mark_eV": -3.7}, "Ga 4p": {"electrons_per_atom": 2.3, "centre_eV": -4.56, "lower_mark_eV": -9.0, "upper_mark_eV": -1.1}}, "states_at_the_fermi_level_per_eV_per_atom": 0.31, "mean_states_per_eV_per_atom_in_ranges_from_the_fermi_level": {"−1.5 to 0 eV": 0.64, "−0.3 to 0 eV": 0.34, "0 to 0.3 eV": 0.3, "0 to 1.5 eV": 0.36}, "shares_at_the_fermi_level_percent": {"Co 3d": 38, "Ga 4p": 29, "Pd 4d": 17, "Ga 4s": 9, "the rest": 7}, "states_at_the_fermi_level_per_eV_per_atom_of_its_element": {"Co 3d": 0.47, "Pd 4d": 0.21, "Ga 4s": 0.058, "Ga 4p": 0.18}}, "structure": {"cell": {"a": 2.962, "c": 5.977}, "sites": [["Co", "1a", 0, 0, 0], ["Pd", "1b", 0, 0, 0.5], ["Ga", "2h", 0.5, 0.5, 0.2258]], "relaxed_in": "r²SCAN", "starting_structure": "a calculated one from the Alexandria database"}, "ground_state": {"method": "r²SCAN", "program": "our DFT code", "energy_above_hull_meV_per_atom": 47, "magnetic_order": "ferromagnetic"}, "notes_on_the_results": {"notes": ["Within 1.5 eV of the Fermi level the density of states, per eV and atom and averaged over about 0.1 eV, is highest (1.02) at the lower end of that range. Within 1.5 eV of the Fermi level it is lowest (0.27) at +0.85 eV."]}, "run_times": {"this_property": ["Our DFT code, r²SCAN single point with density of states (4 atoms, 864 k-points, 5,324-point k-mesh for the density of states, spin-polarised): 67 s on 4 vCPUs (Intel Xeon)."]}}